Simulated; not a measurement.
{"formula": "Y7AsS5", "space_group": "Cmcm", "property": "band gap", "method": {"name": "HSE06, without phonons or spin–orbit coupling", "program": "dft", "known_error": "In our tests HSE06 left no gap in two magnets that are measured to have one of about 1 eV or more."}, "notes": ["The calculation keeps the crystal's symmetry, so it could miss a gap that needs orbitals or charges to order, or atoms to pair."], "caution": "The crystal's structure or ground state is in some doubt; see the notes after the results.", "values": {"band_gap_eV": 0.0}, "structure": {"cell": {"a": 3.901, "b": 12.855, "c": 23.158}, "sites": [["Y", "4c", 0, 0.4696, 0.25], ["Y", "8f", 0, 0.0929, 0.6148], ["Y", "8f", 0, 0.1873, 0.1775], ["Y", "8f", 0, 0.3619, 0.5374], ["As", "4c", 0, 0.8062, 0.25], ["S", "4a", 0, 0, 0], ["S", "8f", 0, 0.2762, 0.071], ["S", "8f", 0, 0.4511, 0.6425]], "relaxed_in": "r²SCAN", "starting_structure": "a calculated one from the Alexandria database"}, "ground_state": {"method": "r²SCAN", "program": "dft", "energy_above_hull_meV_per_atom": 33, "band_gap_eV": 0.0, "magnetic_order": "ferromagnetic", "kind_of_order_is_decided_in_this_method": false}, "notes_on_the_results": {"notes": ["Neither spin has a gap at the Fermi level in HSE06.", "The remaining notes are on the crystal's structure and ground state.", "DFT often gives a metal weak moments that the real one lacks, so this one's may not be real."]}, "run_times": {"this_property": ["HSE06 single point with band energies (26 atoms, 20 k-points, bands at 12 k-points, spin-polarised): 87 s on 32 vCPUs (AMD EPYC)."]}}